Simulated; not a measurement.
{"formula": "NiSeO4·H2O", "space_group": "C2/c", "property": "electronic permittivity and Born charges", "method": {"name": "HSE06 perturbation theory, with the ions held, on the structure from r²SCAN+U (U = 2.4 eV on Ni), in its magnetic order", "program": "dft", "known_error": "In our tests of HSE06 on 15 magnetic insulators, beside four in which it gave no value or didn't finish, the electronic permittivity was typically 6% from the measured one, and no crystal's mean error was much over 10%, except in two compounds of Eu, whose values were 20 and 51% too high, but no tested crystal was molecular or hydrogen-bonded."}, "notes": ["The indices and the reflectance, at normal incidence, hold well below the gap and above the vibrations, and the polarisability is by Clausius and Mossotti's relation. A single permittivity is a mean over directions, and the single index and the reflectance follow from the mean electronic permittivity. The principal indices are listed lowest first, and the birefringence is their spread.", "Tensors have x along a and y in the plane of a and b, and a Born tensor is that of the atom at its site's listed position, with a row for each direction of the field. An element's sites are numbered in the structure's order.", "The structure's stability wasn't tested in HSE06.", "The remaining notes are on the crystal's structure and ground state.", "In our tests on oxides of divalent Mn or Ni, the gap in r²SCAN with a U was mostly too narrow, by up to 1.8 eV.", "r²SCAN+U can choose the wrong magnetic order, or give one to a crystal that really has none."], "caution": "The crystal's structure or ground state is in some doubt; see the notes after the results.", "structure": {"cell": {"a": 6.925, "b": 8.039, "c": 7.558, "beta": 117.49}, "sites": [["Ni", "4a", 0, 0, 0], ["H", "8f", 0.1295, 0.1973, 0.2995], ["Se", "4e", 0, 0.6656, 0.25], ["O", "4e", 0, 0.1237, 0.25], ["O", "8f", 0.1229, 0.2165, 0.6523], ["O", "8f", 0.1851, 0.4489, 0.9256]], "relaxed_in": "r²SCAN+U (U = 2.4 eV on Ni)", "starting_structure": "a calculated one from the Materials Project"}, "values": {"electronic_permittivity": 2.96, "refractive_index": 1.72, "principal_refractive_indices": [1.673, 1.709, 1.775], "birefringence": 0.102, "reflectance_below_the_gap": 0.07, "electronic_polarisability_Å3_per_formula_unit": 8.79, "electronic_permittivity_tensor": [[3.08, 0, 0.14], [0, 2.92, 0], [0.14, 0, 2.86]], "born_charges_e": [{"site": "Ni", "mean": 2.25, "tensor": [[2.17, 0.3, -0.12], [0.32, 2.36, -0.17], [0.41, -0.08, 2.21]]}, {"site": "H", "mean": 0.7, "tensor": [[1.21, 0.44, 0.19], [0.32, 0.48, 0.09], [0.1, 0.02, 0.41]]}, {"site": "Se", "mean": 3.49, "tensor": [[3.58, 0, 0.63], [0, 3.35, 0], [-0.11, 0, 3.55]]}, {"site": "O1", "mean": -1.25, "tensor": [[-1.59, 0, 0.03], [0, -0.91, 0], [0.13, 0, -1.25]]}, {"site": "O2", "mean": -1.51, "tensor": [[-1.7, 0.24, 0.15], [0.19, -1.6, -0.5], [0.18, -0.48, -1.24]]}, {"site": "O3", "mean": -1.43, "tensor": [[-1.6, -0.41, -0.61], [-0.42, -1.29, -0.42], [-0.49, -0.35, -1.42]]}]}, "ground_state": {"method": "r²SCAN+U", "program": "dft", "energy_above_hull_meV_per_atom": 0, "magnetic_order": "antiferromagnetic"}, "notes_on_the_results": {"notes": ["The remaining notes are on the crystal's structure and ground state.", "Learned potentials relaxed some other structures of this formula and put them higher, and DFT didn't calculate them, so one may still be lower."]}, "run_times": {"this_property": ["HSE06 single point (36 atoms, 8 k-points, spin-polarised): 55 s on 16 vCPUs (Intel Xeon).", "HSE06 DFPT permittivity and Born charges with their ground state (36 atoms, 8 k-points, further k-points of its own for the field's response, spin-polarised): 8.3 min on 32 vCPUs (Intel Xeon).", "Together these used 4.7 vCPU-hours."]}}